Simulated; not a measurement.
{"formula": "YScMgCo", "space_group": "P4mm", "property": "Bader charges", "method": {"name": "r²SCAN, with Bader's analysis of the density", "program": "our DFT code", "known_error": "In our tests on over 100 crystals, our DFT code's and VASP's mean charges of an element differed by 0.01 e in the median, and by about 0.3 e at most, in perchlorates, where our DFT code's match a calculation with all the electrons."}, "notes": ["A Bader charge is not an oxidation state: in a salt it's usually smaller, and in an alloy it also counts how the atoms share the space.", "Our own script averages the atoms' charges, and gives any maximum of the density on a bond between two like atoms of a non-metal or metalloid to those atoms.", "Electrons between the atoms, as in an electride, count as an atom's unless the density has a maximum there.", "The remaining notes are on the crystal's structure and ground state.", "r²SCAN puts the magnetic metals Cr, Fe and Co too low in energy beside many of their compounds, so one that has been made can seem unstable, most of all where that element is among its competing phases.", "r²SCAN can give a metal moments that are too large, or that the real one lacks, and can choose the wrong order."], "values": {"mean_charges_e": {"Y": 1.22, "Sc": 1.26, "Mg": -0.2, "Co": -2.28}, "mean_basin_volumes_Å3": {"Y": 19.2, "Sc": 14.0, "Mg": 24.9, "Co": 29.0}}, "structure": {"cell": {"a": 3.327, "c": 7.869}, "sites": [["Y", "1a", 0, 0, 0], ["Sc", "1a", 0, 0, 0.3982], ["Mg", "1b", 0.5, 0.5, 0.6806], ["Co", "1b", 0.5, 0.5, 0.2225]], "relaxed_in": "r²SCAN", "starting_structure": "a calculated one from the Alexandria database"}, "ground_state": {"method": "r²SCAN", "program": "our DFT code", "energy_above_hull_meV_per_atom": 31, "magnetic_order": "ferromagnetic"}, "run_times": {"this_property": ["Our DFT code, r²SCAN single point with Bader charges (4 atoms, 3,136 k-points, spin-polarised): 39 s on 16 vCPUs (AMD EPYC)."]}}